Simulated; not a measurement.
{"formula": "Pd7Sb", "space_group": "Fm-3m", "property": "relaxed structure and formation energy", "method": {"name": "r²SCAN", "program": "dft", "known_error": "On alloys and other crystals with few anions or none in our tests, it missed measured formation enthalpies by 0.05 eV per atom and volumes by 1.5% on average. Its competing phases and elements may have used any of our builds. Put on one zero, their energies agreed within 0.13 meV per atom in nine of ten, but about one magnetic run in fifty ended in another state."}, "notes": ["A learned potential took the relaxation's first steps, and DFT finished it. No distortion of lower symmetry was looked for, except any that an order of spins or orbitals brings, so the crystal may be unstable against one.", "The values with spin–orbit coupling rest on a further run, with no atom moved. All the others leave it out.", "The hull is built from a list of measured and predicted phases of these elements, in the same method. Most of those were relaxed by a learned potential and then loosely by DFT, which in a few left the potential's cell as it was.", "In our tests the cohesive energies of 22 transition metals missed by 0.4 eV per atom on average, and a compound carries its elements' errors in proportion.", "The states at the Fermi level are averaged over about 0.1 eV.", "A label such as Pd1 counts that element's sites, in the structure's order.", "The formation energy is relative to fcc Pd (ferromagnetic in r²SCAN, unlike the real metal; the moments lower that metal by about 10 meV per Pd atom) and rhombohedral Sb.", "Our list of phases has no other structure of this formula, so none was compared."], "structure": {"cell": {"a": 7.919}, "sites": [["Pd", "4a", 0, 0, 0], ["Pd", "24d", 0, 0.25, 0.25], ["Sb", "4b", 0.5, 0.5, 0.5]], "relaxed_in": "r²SCAN", "before_relaxation": {"source": "a calculated one, made by putting other elements into a structure from the Materials Project or the Crystallography Open Database and relaxing it with the learned potential PET-OMat", "space_group": "Fm-3m", "cell": {"a": 7.983}, "sites": [["Pd", "4a", 0, 0, 0], ["Pd", "24d", 0, 0.25, 0.25], ["Sb", "4b", 0.5, 0.5, 0.5]]}}, "values": {"formation_energy_eV_per_atom": -0.229, "energy_above_hull_meV_per_atom": 11, "cohesive_energy_eV_per_atom": 4.14, "band_gap_eV": 0.0, "states_at_fermi_level_per_eV_per_atom": 1.22, "unenhanced_sommerfeld_coefficient_mJ_per_K2_per_mol_of_atoms": 2.88, "density_g_per_cm3": 11.59, "volume_Å3_per_atom": 15.52, "magnetic_order": "none", "formation_energy_with_spin_orbit_eV_per_atom": -0.227, "band_gap_with_spin_orbit_eV": 0.0, "states_at_fermi_level_with_spin_orbit_per_eV_per_atom": 1.09, "dimensions_of_bonding": 3, "is_polar": false, "nearest_neighbours_Å": {"Pd–Pd": 2.8, "Pd–Sb": 2.8}, "neighbours": {"Pd1": "12 Pd at 2.80 Å [cuboctahedron]", "Pd2": "10 Pd at 2.80 Å and 2 Sb at 2.80 Å [cuboctahedron]", "Sb": "12 Pd at 2.80 Å [cuboctahedron]"}, "lowest_mixture_of_other_formulas": [{"formula": "Pd13Sb2", "space_group": "P-1", "share_of_atoms": 0.938, "formation_energy_eV_per_atom": -0.256, "structure_is_by_analogy": true}, {"formula": "Pd", "share_of_atoms": 0.062}], "energy_above_that_mixture_meV_per_atom": 11}, "notes_on_the_results": {"notes": ["The relaxed crystal is itself among the listed phases, one built by analogy.", "No lower state came from starting with parallel or opposed spins."]}, "run_times": {"relaxation_and_ground_state": ["r²SCAN single point, 15 runs: from 4 s (8 atoms, 9×9×9 k-mesh) to 28 s (16 atoms, 216 k-points, spin-polarised, light settings) on 4 vCPUs, summing to 3.0 min.", "r²SCAN relaxation (8 atoms, 7×7×7 k-mesh, 5 steps): 6 s on 4 vCPUs (AMD EPYC 9R45).", "r²SCAN single point with band energies (8 atoms, 7×7×7 k-mesh, bands at 72 k-points): 17 s on 4 vCPUs (Intel Xeon Platinum 8259CL).", "r²SCAN single point with density of states (8 atoms, 6×6×6 k-mesh, 12×12×12 k-mesh for the density of states): 10 s on 4 vCPUs (AMD EPYC).", "r²SCAN+SOC single point with density of states (8 atoms, 6×6×6 k-mesh, 12×12×12 k-mesh for the density of states): 16 s on 4 vCPUs (AMD EPYC 9R45).", "Together these used 15 vCPU-minutes."]}}